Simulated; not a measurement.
{"formula": "Ta3WRu2", "space_group": "Imma", "property": "optical response and colour of a metal", "method": {"name": "r²SCAN", "program": "dft", "known_error": "In our tests on 21 metals, its reflectance near 633 nm missed the measured one by 4 percentage points in the median, but by 19 to 28 in copper, TiN and AuAl₂, and in an earlier test by 38 in VN."}, "notes": ["The spectrum is that of independent particles, without local fields or spin–orbit coupling. The free electrons' damping isn't calculated, but taken as 0.1 eV. The transitions between bands are smeared by 0.1 eV, and their lifetimes, which would smooth peaks and dips, are left out.", "A reflectance is a flat surface's at normal incidence, and the colour is that of its mirror reflection in daylight. They and ε are means over polarisations. The film is free-standing and has that mean ε, and the sunlight is AM1.5G. The sphere is far smaller than the wavelength, and a value for a range is a mean over photon energy.", "The lowest plasmon is taken as the first energy at which ε₁ rises through zero with an ε₂ under 2, or under 5 if that zero is sharp. The strongest peak of energy loss can lie far higher. Over 8 eV ε₁ often grazes zero, so the plasmon can be many eV wide, and another zero could have counted. Its energy hasn't been tested against measurement."], "structure": {"cell": {"a": 4.478, "b": 6.386, "c": 13.46}, "sites": [["Ta", "4a", 0, 0, 0], ["Ta", "8h", 0, 0.0026, 0.3325], ["W", "4e", 0, 0.25, 0.1645], ["Ru", "4e", 0, 0.25, 0.5036], ["Ru", "4e", 0, 0.25, 0.8334]], "relaxed_in": "r²SCAN", "starting_structure": "a guess, made by putting other elements into another crystal's structure, and relaxing or resizing it with learned potentials"}, "values": {"unscreened_plasma_energy_of_free_electrons_eV": 3.55, "least_unscreened_plasma_energy_over_polarisations_eV": 3.09, "polarisation_of_plasmon_and_onset": "along b", "lowest_plasmon_eV": 15.93, "interband_onset_eV": null, "reflectance_percent": {"450 nm": 59, "550 nm": 59, "633 nm": 59, "650 nm": 59}, "permittivity_at_633_nm": {"ε1": 7.8, "ε2": 33}, "interband_ε2": {"0.5 eV": 78, "0.75 eV": 41, "1 eV": 35, "1.25 eV": 35, "1.5 eV": 38, "2 eV": 32, "3 eV": 25, "5 eV": 16}, "colour_CIELAB": {"L*": 81, "a*": 0, "b*": 0, "C*": 1}, "sunlight_absorbed_by_an_opaque_piece_percent": 40, "daylight_through_a_10_nm_film_percent": 13, "width_of_hyperbolic_range_eV": 0.0, "absorption_of_a_small_sphere_in_water_um2_per_um3": {"400 to 700 nm": 8.4, "700 to 1350 nm": 3.3}, "mean_interband_ε2_from_800_to_2500_nm": 41}, "ground_state": {"method": "r²SCAN", "program": "dft", "energy_above_hull_meV_per_atom": 9, "magnetic_order": "none"}, "notes_on_the_results": {"notes": ["The free electrons' plasma energy is 3.55 eV (3.1 along a, 4.0 along b and 3.5 along c). The plasmon is given for light polarised along b, where the crystal conducts best. That polarisation's ε₁ first rises through zero at 0.87 eV, but with an ε₂ of 35 that is too damped to count as a plasmon. The lowest zero that is sharp, or has little loss, is the plasmon at 15.93 eV.", "For light polarised along b, the ε₂ of the transitions between bands is already over 1 at 0.3 eV, the lowest energy that is looked at, so no onset is given. A clear window, in which it stays under 1 just above the plasmon, is looked for only where the plasmon lies under 5 eV.", "At 633 nm, depending on the polarisation, it reflects 58% along a, 57% along b and 61% along c, a contrast of 4 points.", "The absorption of a small sphere of it in water has no strong, clear peak between 0.5 and 5 eV, but rises to 33 μm² per μm³ by 5 eV. The sphere's plasmon needs ε₁ near −3.5 and a small ε₂.", "From 4.62 eV to 5.04 eV, ε₁ is negative for one polarisation and positive for another, and that is the widest of several such stretches. But to count as hyperbolic it has to be larger in size than ε₂ in both, and no such range is 0.05 eV wide. Within that stretch it comes nearest at 4.91 eV, where ε is −0.29 + 15i along a, 0.47 + 16i along b and −0.40 + 14i along c."]}, "run_times": {"this_property": ["r²SCAN single point with independent-particle optics (12 atoms, 320 k-points, 160-point k-mesh for the optics, 204 bands, k·p interpolation between the k-points): 3.5 min on 4 vCPUs (AMD EPYC)."]}}